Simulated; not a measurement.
{"formula": "KSrScCl6", "space_group": "P-31c", "property": "relaxed structure and formation energy", "method": {"name": "r²SCAN+rVV10", "program": "dft"}, "notes": ["A learned potential took the relaxation's first steps, and DFT finished it. No distortion of lower symmetry was looked for, except any that an order of spins or orbitals brings, so the crystal may be unstable against one.", "The hull is built from a list of measured and predicted phases of these elements, in the same method. Most of those were relaxed by a learned potential and then loosely by DFT, which in a few left the potential's cell as it was.", "In our tests the cohesive energies of 22 transition metals missed by 0.4 eV per atom on average, and a compound carries its elements' errors in proportion.", "Our list of phases has no other structure of this formula, so none was compared.", "The gap of a halide in r²SCAN+rVV10 is typically 25 to 35% too narrow, by our tests."], "structure": {"cell": {"a": 7.104, "c": 12.389}, "sites": [["K", "2b", 0, 0, 0], ["Sr", "2c", "1/3", "2/3", 0.25], ["Sc", "2d", "2/3", "1/3", 0.25], ["Cl", "12i", 0.0408, 0.3864, 0.6334]], "relaxed_in": "r²SCAN+rVV10", "before_relaxation": {"source": "a calculated one from the Alexandria database", "space_group": "P-31c", "cell": {"a": 7.179, "c": 13.152}, "sites": [["K", "2b", 0, 0, 0], ["Sr", "2c", "1/3", "2/3", 0.25], ["Sc", "2d", "2/3", "1/3", 0.25], ["Cl", "12i", 0.0411, 0.3871, 0.6394]]}}, "values": {"formation_energy_eV_per_atom": -2.591, "energy_above_hull_meV_per_atom": 33, "cohesive_energy_eV_per_atom": 4.25, "band_gap_eV": 4.59, "gap_is_direct": false, "least_direct_gap_eV": 4.62, "density_g_per_cm3": 2.36, "volume_Å3_per_atom": 30.08, "magnetic_order": "none", "dimensions_of_bonding": 3, "is_polar": false, "nearest_neighbours_Å": {"Sc–Cl": 2.5, "Sr–Cl": 2.88, "K–Cl": 3.09}, "neighbours": {"K": "6 Cl at 3.09 Å [KCl₆ octahedron, angles 86 to 94°]", "Sr": "6 Cl at 2.88 Å [SrCl₆ octahedron, angles 74 to 97°]", "Sc": "6 Cl at 2.50 Å [ScCl₆ octahedron]", "Cl": "1 Sc at 2.50 Å, 1 Sr at 2.88 Å and 1 K at 3.09 Å"}, "lowest_mixture_of_other_formulas": [{"formula": "K3ScCl6", "space_group": "P2_1/c", "share_of_atoms": 0.37, "formation_energy_eV_per_atom": -2.438, "structure_is_from": "the Materials Project"}, {"formula": "SrCl2", "space_group": "Pnma", "share_of_atoms": 0.333, "formation_energy_eV_per_atom": -2.932, "structure_is_by_analogy": true}, {"formula": "ScCl3", "space_group": "R-3", "share_of_atoms": 0.296, "formation_energy_eV_per_atom": -2.51, "structure_is_from": "the Materials Project"}], "energy_above_that_mixture_meV_per_atom": 33}, "notes_on_the_results": {"notes": ["Through its 6 Cl, Sr shares edges with 3 Sc. Through its 6 Cl, Sc shares edges with 3 Sr. That count leaves out K.", "The formation energy is relative to bcc K, fcc Sr (ferromagnetic in r²SCAN+rVV10, unlike the real metal; the moments lower that metal by about 8 meV per Sr atom), hcp Sc (ferromagnetic in r²SCAN+rVV10, unlike the real metal; the moments lower that metal by about 40 meV per Sc atom) and Cl₂ molecules.", "The SrCl₂ in the mixture lies 9 meV per atom below a measured form, which is in space group Fm-3m (COD 1541509).", "No moments survive from a start with parallel spins.", "The band gap is indirect, from Γ to M. The least direct gap lies at Γ."], "on_the_method": {"known_error": "On compounds with a large volume per atom in our tests, it missed measured formation enthalpies by 0.06 eV per atom and volumes by 1.7% on average. Its competing phases and elements may have used any of our builds. Put on one zero, their energies agreed within 0.13 meV per atom in nine of ten, but about one magnetic run in fifty ended in another state."}}, "run_times": {"relaxation_and_ground_state": ["The learned potential PET-MAD, first guess at the structure, which DFT may not use (18 atoms): 12 s on 4 vCPUs (AMD EPYC).", "r²SCAN+rVV10 single point, 2 runs (18 atoms): 21 s (75 k-points) and 26 s (32 k-points, spin-polarised) on 4 vCPUs (Intel Xeon).", "r²SCAN+rVV10 relaxation (18 atoms, 32 k-points, 6 steps): 11 s on 16 vCPUs (AMD EPYC).", "r²SCAN+rVV10 single point with band energies, 2 runs (18 atoms, 32 k-points): 6 s (bands at 25 k-points) and 8 s (bands at 23 k-points) on 16 vCPUs.", "Together these used 11 vCPU-minutes."]}}